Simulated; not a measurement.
{"material": "Ru on BAs(110)", "family": "semiconductors under one contact", "design": {"semiconductor": "BAs", "face": "(110)", "contact": "Ru"}, "name": "Ru on BAs(110)", "semiconductor": "BAs", "semiconductor_face": "(110)", "contact": "Ru", "contact_structure": "hcp", "contact_space_group": "P6_3/mmc", "spin": "none, so any magnetic order is left out", "terminating_element": null, "segregated_element": null, "method": "Periodic cells of alternating semiconductor and contact, each with two interfaces and its own orientation of the contact, which takes the strain. The learned potential PET-MAD chose each cell's endings and arrangement. Our DFT code then relaxed all but the semiconductor's middle in r²SCAN (PAW, 480 eV). A barrier joins r²SCAN's Fermi level to the bulk's HSE06 band edges through the electrostatic potential in that middle, with spin–orbit coupling in the valence edge. It and the interface energy are means of the cell's two interfaces. The interface energy is against the bulk semiconductor and the strained contact, whose strain energy is the learned potential's, at the chemical potentials given, which are in the middle of any range that is left free, and against the pure element for any added atoms. That with no reservoir has each cell at the potentials that favour it least, of those that the two crystals allow. A relaxation has settled once its forces are under 0.12 eV/Å and the next step promises under 0.03 eV, or once they are under 0.35 eV/Å and two steps have gained under 0.03 eV.", "check_against_measurements": {"summary": "The calculated electron barriers were compared with 84 published values, for cleanly laid metals and a few silicides on 16 semiconductors, and their difference between two semiconductors under one contact was 0.42 eV off (root mean square), or 0.38 eV without two partly finished cases. Diamond, SiC, GaN and ZnO were then set aside, as their barriers had been 0.6 to 1.2 eV off in separate checks of changing the contact, and on the other eleven it was 0.30 eV off, against 0.58 eV for predicting none, with barriers that were 0.16 eV too low on average, and nearly 0.4 eV on ZnS, ZnTe and CdTe. The difference between two contacts on one III–V crystal was worse than predicting none, and so was that between two nitrides or other such compounds on Si or Ge. On Ge, counting a later comparison, six of the seven contacts that were calculated under 0.35 eV measure 0.49 to 0.60. The ordered alloys, InAs, GaSb, AlSb, AlP, BP, BAs, BeTe, CdSe, the polar faces of CdS, compound contacts on any of these but Si and Ge, hole barriers, interface energies and the effect of changing the face are unchecked.", "properties": {"electron barrier": {"bar": "missed, with an error in a change of 0.42 eV, against a bar of 0.40 and 1.50 for predicting no change, once two partly finished cases are counted", "least_change_taken_as_resolved": "0.45 eV"}}, "failed": {"a barrier's change between two contacts on one III–V crystal": "an error in a change of 0.22 eV, against a bar of 0.40 and 0.17 for predicting no change", "a barrier's change between two nitrides or other such compounds on Si or Ge": "an error in a change of 0.36 eV, against a bar of 0.40 and 0.26 for predicting no change"}}, "notes": ["with one cell, the barrier is that of the arrangement found, and another search could give a different one", "arsenic's chemical potential is against its layers as r²SCAN relaxed them, which lie much further apart than in grey arsenic", "every interface is clean and at 0 K; the search lets the outer 3 to 4 Å of each crystal mix, which for a reactive metal can take up most or all of the contact, as that may be only 11 Å thick", "the search is short and can miss the lowest arrangement, and the barriers have no image lowering or band bending", "the k-mesh is shifted to leave out the zone's centre, so states at a band's very edge aren't sampled; a negative barrier means that the Fermi level lies in the band, and its size is rough", "VASP supplied the band edges' small steps from the k-mesh to the true extrema, and the spin–orbit shift"], "electron_barrier_eV": 1.26, "hole_barrier_eV": 0.5, "hse06_band_gap_eV": 1.76, "interface_energy_J_per_m2": 1.45, "interface_energy_with_no_reservoir_J_per_m2": 1.48, "values_are": "means over the cells", "cells_without_a_result": 0, "barrier_standard_error_eV": 0.14, "barrier_standard_error_is": "from the 0.14 eV by which such a contact's cells usually scatter", "chemical_potentials_against_the_elements_eV": {"B": -0.1, "As": -0.1, "Ru": 0.0}, "cells": [{"contact_face": "(10-11)", "contact_strains_percent": [0.1, -1.6], "area_angstrom2": 64.8, "formula": "As56B54Ru70", "electron_barrier_eV": 1.26, "hole_barrier_eV": 0.5, "interface_energy_J_per_m2": 1.45, "rough_electron_barriers_at_the_semiconductors_upper_and_lower_faces_from_the_field_in_its_middle_eV": [1.33, 1.2], "k_mesh": [4, 4, 1], "largest_force_eV_per_angstrom": 0.044, "relaxation_settled": true, "thickest_mixed_layer_angstrom": 0.0, "contact_atoms": 70, "contact_atoms_over_3.6_angstrom_from_the_semiconductors": 44, "structure_from_the_learned_potential": {"lattice_angstrom": [[6.769, 4.786, 0.0], [-6.769, 4.786, 0.0], [1.686, -1.25, 38.006]], "species": ["Ru", "Ru", "Ru", "Ru", "Ru", "Ru", "Ru", "Ru", "Ru", "Ru", "Ru", "Ru", "Ru", "Ru", "Ru", "Ru", "Ru", "Ru", "Ru", "Ru", "B", "B", "B", "B", "As", "As", "As", "As", "As", "As", "As", "As", "B", "B", "B", "B", "As", "B", "B", "As", "As", "B", "B", "As", "B", "B", "B", "As", "As", "As", "As", "B", "B", "As", "B", "As", "B", "As", "B", "As", "B", "As", "B", "As", "B", "As", "B", "As", "B", "As", "B", "As", "B", "As", "B", "As", "B", "As", "B", "As", "B", "As", "B", "As", "B", "As", "B", "As", "B", "As", "B", "As", "B", "As", "B", "As", "B", "As", "B", "As", "B", "As", "B", "As", "B", "As", "B", "As", "As", "As", "B", "B", "As", "As", "B", "B", "B", "B", "As", "As", "B", "B", "As", "As", "As", "As", "As", "As", "B", "B", "Ru", "Ru", "Ru", "Ru", "Ru", "Ru", "Ru", "Ru", "Ru", "Ru", "Ru", "Ru", "Ru", "Ru", "Ru", "Ru", "Ru", "Ru", "Ru", "Ru", "Ru", "Ru", "Ru", "Ru", "Ru", "Ru", "Ru", "Ru", "Ru", "Ru", "Ru", "Ru", "Ru", "Ru", "Ru", "Ru", "Ru", "Ru", "Ru", "Ru", "Ru", "Ru", "Ru", "Ru", "Ru", "Ru", "Ru", "Ru", "Ru", "Ru"], "cartesian_positions_angstrom": [[2.359, 4.233, -15.985], [-5.741, 4.234, -15.986], [-0.345, 4.209, -15.965], [-3.035, 4.209, -15.965], [5.078, 4.231, -15.881], [2.392, 6.784, -15.624], [0.998, 1.998, -15.624], [-0.315, 6.794, -15.614], [-3.066, 6.794, -15.614], [-1.688, 1.999, -15.55], [-1.69, 5.24, -13.945], [0.975, 5.266, -13.875], [-4.354, 5.265, -13.876], [3.701, 5.276, -13.676], [-0.31, 0.489, -13.677], [2.414, 3.104, -13.658], [0.978, 7.89, -13.658], [-0.292, 3.096, -13.54], [-3.087, 3.095, -13.54], [-1.688, 7.846, -13.404], [3.664, 3.857, -12.134], [-0.274, 8.643, -12.133], [-0.151, 4.672, -12.083], [-3.228, 4.675, -12.08], [2.022, 6.453, -12.078], [1.376, 1.666, -12.076], [-1.686, 1.751, -12.064], [-1.688, 6.099, -11.682], [0.013, 3.711, -10.183], [-3.388, 3.71, -10.183], [3.404, 3.53, -10.136], [-0.007, 8.316, -10.136], [1.634, 2.418, -10.125], [1.762, 7.204, -10.125], [-1.687, 2.489, -10.124], [-1.687, 7.132, -9.931], [-1.688, 1.213, -8.497], [3.398, 4.794, -8.482], [-0.004, 0.008, -8.483], [1.724, 5.984, -8.469], [1.67, 1.198, -8.468], [0.018, 4.815, -8.439], [-3.394, 4.816, -8.439], [-1.688, 5.946, -8.336], [-1.689, 2.395, -6.786], [1.698, 7.18, -6.774], [1.692, 2.394, -6.774], [0.002, 8.378, -6.775], [3.39, 3.592, -6.774], [0.012, 3.589, -6.772], [-3.39, 3.589, -6.772], [-1.689, 7.185, -6.716], [-3.383, 4.785, -5.075], [1.692, 5.986, -5.079], [0.004, 0.003, -5.081], [-1.69, 5.982, -5.052], [0.002, 4.785, -5.075], [-1.69, 1.2, -5.085], [3.383, 4.789, -5.081], [-5.073, 5.985, -5.079], [-1.692, 7.18, -3.384], [-3.384, 3.59, -3.384], [1.692, 2.393, -3.384], [0.0, 8.376, -3.384], [1.692, 7.18, -3.384], [0.0, 3.59, -3.384], [-1.692, 2.393, -3.384], [3.384, 3.59, -3.384], [-6.769, 4.786, -1.692], [-1.692, 5.983, -1.692], [3.384, 4.786, -1.692], [-5.077, 5.983, -1.692], [-3.384, 4.786, -1.692], [1.692, 5.983, -1.692], [0.0, 4.786, -1.692], [-1.692, 1.197, -1.692], [1.692, 2.393, 0.0], [0.0, 8.376, 0.0], [-1.692, 2.393, 0.0], [3.384, 3.59, 0.0], [-1.692, 7.18, 0.0], [-3.384, 3.59, 0.0], [1.692, 7.18, 0.0], [0.0, 3.59, 0.0], [3.384, 4.786, 1.692], [-5.077, 5.983, 1.692], [0.0, 4.786, 1.692], [-1.692, 1.197, 1.692], [-6.769, 4.786, 1.692], [-1.692, 5.983, 1.692], [-3.384, 4.786, 1.692], [1.692, 5.983, 1.692], [-1.692, 2.393, 3.384], [3.384, 3.59, 3.384], [1.692, 7.18, 3.384], [0.0, 3.59, 3.384], [1.692, 2.393, 3.384], [0.0, 8.376, 3.384], [-1.692, 7.18, 3.384], [-3.384, 3.59, 3.384], [-0.002, 4.775, 5.062], [-1.705, 1.197, 5.098], [-3.383, 4.783, 5.075], [1.688, 5.979, 5.071], [3.38, 4.783, 5.075], [-5.067, 5.983, 5.098], [-0.002, 0.015, 5.06], [-1.691, 5.979, 5.071], [-0.003, 3.533, 6.716], [-0.003, 8.396, 6.727], [1.684, 7.21, 6.747], [-1.69, 7.21, 6.747], [3.389, 3.59, 6.766], [-3.395, 3.591, 6.767], [-1.712, 2.39, 6.817], [1.706, 2.39, 6.817], [-0.004, 4.776, 8.283], [-0.004, 0.075, 8.331], [-1.675, 5.965, 8.376], [1.669, 5.964, 8.376], [-3.387, 4.807, 8.419], [3.379, 4.804, 8.42], [-1.703, 1.261, 8.615], [1.696, 1.264, 8.614], [0.001, 8.819, 10.116], [-0.006, 3.866, 10.114], [-3.15, 3.862, 10.25], [3.142, 3.863, 10.253], [-1.488, 6.484, 10.318], [1.477, 6.482, 10.318], [-1.469, 2.248, 11.095], [1.454, 2.251, 11.102], [-0.006, 7.082, 11.636], [-2.705, 7.098, 11.825], [2.693, 7.099, 11.826], [-1.406, 4.88, 11.871], [1.392, 4.881, 11.872], [-0.007, 0.2, 12.185], [-4.098, 4.948, 12.208], [4.081, 4.95, 12.212], [-0.008, 3.344, 13.634], [-1.37, 8.167, 13.812], [1.356, 8.167, 13.813], [-2.672, 3.378, 13.799], [2.656, 3.376, 13.8], [-0.008, 5.927, 14.074], [1.318, 1.189, 14.159], [-1.332, 1.19, 14.159], [-2.716, 5.944, 14.155], [2.701, 5.944, 14.156], [-1.343, 4.455, 15.829], [-4.07, 4.446, 15.843], [1.329, 4.454, 15.828], [4.056, 4.446, 15.843], [-0.007, 9.266, 15.872], [-1.341, 7.032, 16.199], [2.704, 2.252, 16.204], [1.328, 7.032, 16.2], [-2.717, 2.251, 16.204], [-0.006, 2.264, 16.201], [-0.006, 5.556, 17.914], [-2.702, 5.555, 17.91], [2.691, 5.554, 17.909], [5.413, 5.563, 17.92], [-5.425, 5.563, 17.92], [-0.005, 8.138, 18.27], [4.061, 3.352, 18.261], [-4.071, 3.352, 18.261], [-1.356, 3.346, 18.261], [1.345, 3.346, 18.261], [1.338, 6.665, 19.989], [-1.348, 6.665, 19.989], [4.052, 6.653, 19.98], [-0.005, 1.863, 19.993], [-4.061, 6.654, 19.98], [-5.428, 4.446, 20.336], [5.42, 4.446, 20.337], [-2.697, 4.452, 20.318], [-0.005, 4.447, 20.311], [2.689, 4.453, 20.318]]}, "structure_relaxed_in_r2scan": {"lattice_angstrom": [[6.769, 4.786, 0.0], [-6.769, 4.786, 0.0], [1.685, -1.178, 37.979]], "species": ["Ru", "Ru", "Ru", "Ru", "Ru", "Ru", "Ru", "Ru", "Ru", "Ru", "Ru", "Ru", "Ru", "Ru", "Ru", "Ru", "Ru", "Ru", "Ru", "Ru", "B", "B", "B", "B", "As", "As", "As", "As", "As", "As", "As", "As", "B", "B", "B", "B", "As", "B", "B", "As", "As", "B", "B", "As", "B", "B", "B", "As", "As", "As", "As", "B", "B", "As", "B", "As", "B", "As", "B", "As", "B", "As", "B", "As", "B", "As", "B", "As", "B", "As", "B", "As", "B", "As", "B", "As", "B", "As", "B", "As", "B", "As", "B", "As", "B", "As", "B", "As", "B", "As", "B", "As", "B", "As", "B", "As", "B", "As", "B", "As", "B", "As", "B", "As", "B", "As", "B", "As", "As", "As", "B", "B", "As", "As", "B", "B", "B", "B", "As", "As", "B", "B", "As", "As", "As", "As", "As", "As", "B", "B", "Ru", "Ru", "Ru", "Ru", "Ru", "Ru", "Ru", "Ru", "Ru", "Ru", "Ru", "Ru", "Ru", "Ru", "Ru", "Ru", "Ru", "Ru", "Ru", "Ru", "Ru", "Ru", "Ru", "Ru", "Ru", "Ru", "Ru", "Ru", "Ru", "Ru", "Ru", "Ru", "Ru", "Ru", "Ru", "Ru", "Ru", "Ru", "Ru", "Ru", "Ru", "Ru", "Ru", "Ru", "Ru", "Ru", "Ru", "Ru", "Ru", "Ru"], "cartesian_positions_angstrom": [[2.37, 4.232, -15.996], [-5.75, 4.232, -15.995], [-0.337, 4.223, -15.966], [-3.042, 4.223, -15.966], [5.079, 4.251, -15.915], [2.402, 6.785, -15.63], [0.988, 1.999, -15.63], [-0.309, 6.795, -15.61], [-3.071, 6.795, -15.61], [-1.69, 2.004, -15.517], [-1.69, 5.249, -13.971], [0.973, 5.29, -13.882], [-4.352, 5.29, -13.882], [3.706, 5.276, -13.726], [-0.316, 0.49, -13.726], [2.411, 3.111, -13.659], [0.978, 7.897, -13.659], [-0.282, 3.086, -13.539], [-3.097, 3.086, -13.539], [-1.69, 7.85, -13.424], [3.624, 3.854, -12.153], [-0.235, 8.64, -12.153], [-0.15, 4.679, -12.084], [-3.23, 4.679, -12.084], [2.029, 6.463, -12.076], [1.361, 1.677, -12.076], [-1.69, 1.75, -12.075], [-1.69, 6.1, -11.684], [0.005, 3.695, -10.168], [-3.385, 3.695, -10.168], [3.395, 3.515, -10.145], [-0.006, 8.302, -10.145], [1.629, 2.41, -10.123], [1.76, 7.197, -10.123], [-1.69, 2.481, -10.126], [-1.69, 7.132, -9.93], [-1.69, 1.206, -8.498], [3.394, 4.789, -8.485], [-0.006, 0.002, -8.485], [1.72, 5.981, -8.466], [1.668, 1.194, -8.466], [0.015, 4.808, -8.428], [-3.396, 4.808, -8.428], [-1.69, 5.949, -8.334], [-1.691, 2.392, -6.782], [1.695, 7.179, -6.769], [1.693, 2.392, -6.769], [-0.002, 8.377, -6.775], [3.389, 3.59, -6.775], [0.01, 3.584, -6.765], [-3.392, 3.584, -6.765], [-1.691, 7.186, -6.711], [-3.383, 4.784, -5.073], [1.69, 5.983, -5.077], [0.004, 0.003, -5.081], [-1.691, 5.981, -5.05], [0.0, 4.784, -5.073], [-1.691, 1.198, -5.084], [3.382, 4.789, -5.081], [-5.073, 5.983, -5.077], [-1.692, 7.18, -3.384], [-3.384, 3.59, -3.384], [1.692, 2.393, -3.384], [0.0, 8.376, -3.384], [1.692, 7.18, -3.384], [0.0, 3.59, -3.384], [-1.692, 2.393, -3.384], [3.384, 3.59, -3.384], [-6.769, 4.786, -1.692], [-1.692, 5.983, -1.692], [3.384, 4.786, -1.692], [-5.077, 5.983, -1.692], [-3.384, 4.786, -1.692], [1.692, 5.983, -1.692], [0.0, 4.786, -1.692], [-1.692, 1.197, -1.692], [1.692, 2.393, 0.0], [0.0, 8.376, 0.0], [-1.692, 2.393, 0.0], [3.384, 3.59, 0.0], [-1.692, 7.18, 0.0], [-3.384, 3.59, 0.0], [1.692, 7.18, 0.0], [0.0, 3.59, 0.0], [3.384, 4.786, 1.692], [-5.077, 5.983, 1.692], [0.0, 4.786, 1.692], [-1.692, 1.197, 1.692], [-6.769, 4.786, 1.692], [-1.692, 5.983, 1.692], [-3.384, 4.786, 1.692], [1.692, 5.983, 1.692], [-1.692, 2.393, 3.384], [3.384, 3.59, 3.384], [1.692, 7.18, 3.384], [0.0, 3.59, 3.384], [1.692, 2.393, 3.384], [0.0, 8.376, 3.384], [-1.692, 7.18, 3.384], [-3.384, 3.59, 3.384], [-0.001, 4.771, 5.068], [-1.704, 1.189, 5.089], [-3.382, 4.78, 5.076], [1.688, 5.977, 5.072], [3.38, 4.78, 5.076], [-5.067, 5.975, 5.089], [-0.001, 0.01, 5.057], [-1.69, 5.977, 5.072], [-0.002, 3.518, 6.72], [-0.001, 8.394, 6.728], [1.68, 7.207, 6.744], [-1.683, 7.207, 6.744], [3.386, 3.58, 6.769], [-3.389, 3.579, 6.769], [-1.712, 2.365, 6.804], [1.71, 2.365, 6.802], [-0.002, 4.74, 8.311], [-0.001, 0.079, 8.327], [-1.663, 5.95, 8.374], [1.659, 5.95, 8.374], [-3.368, 4.797, 8.423], [3.363, 4.796, 8.423], [-1.716, 1.259, 8.61], [1.712, 1.26, 8.607], [0.003, 8.844, 10.122], [-0.004, 3.848, 10.164], [-3.097, 3.881, 10.265], [3.09, 3.881, 10.265], [-1.488, 6.468, 10.32], [1.479, 6.468, 10.32], [-1.435, 2.327, 11.372], [1.426, 2.327, 11.373], [-0.005, 7.101, 11.626], [-2.695, 7.124, 11.808], [2.686, 7.124, 11.808], [-1.4, 4.933, 11.902], [1.391, 4.933, 11.902], [-0.006, 0.171, 12.19], [-4.101, 4.926, 12.194], [4.092, 4.926, 12.195], [-0.005, 3.344, 13.57], [-1.377, 8.157, 13.802], [1.368, 8.157, 13.802], [-2.648, 3.387, 13.779], [2.638, 3.386, 13.779], [-0.005, 5.906, 14.086], [1.328, 1.187, 14.136], [-1.338, 1.187, 14.136], [-2.718, 5.952, 14.149], [2.708, 5.952, 14.15], [-1.354, 4.482, 15.824], [-4.069, 4.482, 15.83], [1.343, 4.482, 15.824], [4.059, 4.481, 15.83], [-0.005, 9.29, 15.847], [-1.342, 7.072, 16.187], [2.712, 2.287, 16.19], [1.331, 7.073, 16.187], [-2.722, 2.287, 16.19], [-0.005, 2.295, 16.187], [-0.005, 5.596, 17.895], [-2.702, 5.594, 17.9], [2.692, 5.594, 17.9], [5.409, 5.6, 17.898], [-5.42, 5.6, 17.898], [-0.005, 8.185, 18.248], [4.062, 3.398, 18.239], [-4.073, 3.398, 18.239], [-1.355, 3.388, 18.245], [1.344, 3.388, 18.245], [1.339, 6.709, 19.966], [-1.349, 6.71, 19.966], [4.048, 6.703, 19.945], [-0.005, 1.925, 19.955], [-4.058, 6.703, 19.945], [-5.427, 4.512, 20.311], [5.417, 4.512, 20.311], [-2.701, 4.508, 20.303], [-0.005, 4.497, 20.291], [2.691, 4.508, 20.303]]}}], "run_times": ["structure search with the learned potential PET-MAD, 2 runs (174 to 180 atoms): 863 to 899 s each on 16 vCPUs (AMD EPYC, Intel Xeon).", "r²SCAN relaxation in our DFT code (180 atoms): 230 s on 16 vCPUs (AMD EPYC).", "r²SCAN single point in our DFT code (180 atoms): 1,908 s on 16 vCPUs (AMD EPYC)."]}